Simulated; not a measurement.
{"series": "Added H atoms in amorphous In–Zn oxide (In:Zn = 2:1)", "what_changes": "the site", "about": "These values are gathered from the members' own records, and the series may have further members that aren't given here. A pair of members is compared in the methods that have both. The methods disagree on it if two put it in opposite orders, each by more than any stated margin, and it's otherwise too close to tell if one is within that margin. Signs are counted likewise. A percentage is null where the mean size is within the margin. Agreement between methods doesn't show that they're right.", "quantities": [{"quantity": "the level (+1/−1) from the conduction edge, in eV"}, {"quantity": "the level (+1/−1) from the conduction edge once each charge has made the most downhill of its lowest few hops, if any, in eV"}, {"quantity": "the formation energy at charge +1, in eV"}, {"quantity": "the formation energy at charge −1, in eV"}, {"quantity": "the level (+1/−1) from the conduction edge with H⁻ alone at −1, in eV"}, {"quantity": "the formation energy at charge −1 with H⁻ alone, in eV"}, {"quantity": "the energy at charge −1 of the hydroxyl beside trapped electrons, over H⁻'s, in eV", "methods_and_checks": ["Plane-wave PAW DFT, in periodic amorphous cells of about 72 metal atoms that a learned potential quenched and r²SCAN relaxed. r²SCAN found the structures, and the hybrids are single points there. DD-PBE0 has 1/ε∞ of exact exchange, and HISS is a double range-separated hybrid. \"HSE06, relaxed\" is no single point, but has each structure converged again in HSE06. At each charge DFT relaxed starting structures about the site, and for a full shell that stayed there a learned potential proposed more. The lowest form at the site was taken, which needn't be the lowest in the cell. Where hops were searched, it then settled, step by step, into any lower minimum that it reaches with its electrons kept, either over less than 0.2 eV or, if that minimum is no hop away, by a way no higher than its lowest hop. Values are for the settled form unless they say otherwise. H was searched throughout one sphere, of radius 3.5 Å about an O, so its forms lie at different places. At +1 it's a hydroxyl. At −1 it was searched as H⁻ on metal, and separately as a hydroxyl beside two electrons that metals trap within 4.2 Å of the H, and a level takes the lower of those in each method unless it says otherwise. That second search mostly began by drawing two metals together as the O between them made way. It had no learned potential, hops or settling, so how fast its form arises is unknown, and charge 0 wasn't started from it. A formation energy has the Fermi level at the conduction edge, counts O from ½O₂ and H from ½H₂ at rest, and has Kumagai and Oba's correction for a charge's images. A level (q/q′) is the Fermi level at which those charges tie. Levels are counted from the same method's conduction edge in the perfect cell, with its atoms at rest, so a negative one is in the gap and a positive one in the band. A site that has no such form, as one that traps nothing, has no value. From each method's conduction edge, 29 levels lay on average 0.57 eV higher in r²SCAN than in the RPA with G₀W₀'s edge, and 0.40 higher in HSE06 (19 and 14% of G₀W₀'s gap). DD-PBE0's and HISS's differed from the RPA's by 2 and 5% of it (root mean squares), though their gaps are 17% wider. In a larger sample r²SCAN's offset from the RPA was about 60% greater in Ga₂O₃ than in In-rich films, and HSE06's 35% (from seven and eight levels), so both probably understate a fall in levels with Ga. Shallow forms may ionise in a larger cell, and are commonest in films with little Ga. We found no measured thermodynamic level or formation energy of this defect in an amorphous film, so those and their trends with composition are unchecked. r²SCAN and HSE06 make H a shallow donor in crystalline ZnO, In₂O₃ and β-Ga₂O₃, as H or muonium is observed to be, while DD-PBE0 and HISS put its (+1/−1) level 0.3 eV under β-Ga₂O₃'s conduction edge. In dense amorphous InGaZnO₄ each method makes the lowest H⁺ stabler than the lowest H⁻ up to the conduction edge, in all eight cells, and in HSE06 no neutral atom was stable at any of 58 sites, as measured carriers and muons imply. A hydroxyl beside two trapped electrons, which was searched after that check, is stabler than the cell's lowest H⁺ at the edge in one of them in DD-PBE0 and HISS, and in none in r²SCAN or HSE06. With no bar set, H⁻'s filled level there (at the 50 or so sites where it stood out from the valence band) was on average 27% shallower in HSE06 than a measured state that grows with H but may be OH's, and 3 to 6% deeper in HISS and DD-PBE0. Five of hydrogen's harmonic wavenumbers in crystalline ZnO and In₂O₃ were 5.3% from measured ones in r²SCAN (root mean square, with the stretches' anharmonicity taken out), which just misses our bar of 5%. HSE06's gap of amorphous InGaZnO₄ is 21% under measured ones, and DD-PBE0's and HISS's are 8 to 9% over."], "members": [{"member": "cell 1, site 102", "r²SCAN": -1.3}, {"member": "cell 1, site 108", "note": "Its trapped form is shallow in r²SCAN.", "r²SCAN": -0.21}, {"member": "cell 1, site 127", "note": "Its trapped form is shallow in r²SCAN.", "r²SCAN": -1.0}, {"member": "cell 1, site 95", "note": "Its trapped form is shallow in r²SCAN.", "r²SCAN": -0.23}, {"member": "cell 2, site 128", "note": "Its trapped form is shallow in r²SCAN.", "r²SCAN": -0.21}, {"member": "cell 2, site 156", "note": "Its trapped form is shallow in r²SCAN.", "r²SCAN": -0.54}, {"member": "cell 2, site 166", "note": "Its trapped form is shallow in r²SCAN.", "r²SCAN": -0.44}, {"member": "cell 2, site 93", "note": "Its trapped form is shallow in r²SCAN.", "r²SCAN": 0.48}, {"member": "cell 3, site 109", "note": "Its trapped form is shallow in r²SCAN.", "r²SCAN": -0.98}, {"member": "cell 3, site 115", "r²SCAN": -1.19}, {"member": "cell 3, site 147", "note": "Its trapped form is shallow in r²SCAN.", "r²SCAN": 0.07}, {"member": "cell 3, site 156", "note": "Its defect led to a lower form of the cell. Its trapped form is shallow in r²SCAN.", "r²SCAN": 0.22}, {"member": "cell 4, site 144", "note": "Its trapped form is shallow in r²SCAN.", "r²SCAN": 0.23}, {"member": "cell 4, site 160", "note": "Its trapped form is shallow in r²SCAN.", "r²SCAN": -0.3}, {"member": "cell 4, site 82", "note": "Its trapped form is shallow in r²SCAN.", "r²SCAN": -0.28}, {"member": "cell 4, site 95", "note": "Its trapped form is shallow in r²SCAN."}, {"member": "cell 5, site 141", "r²SCAN": -0.2}, {"member": "cell 5, site 150", "note": "Its trapped form is shallow in r²SCAN.", "r²SCAN": -0.09}, {"member": "cell 5, site 156", "note": "Its trapped form is shallow in r²SCAN.", "r²SCAN": -0.83}, {"member": "cell 5, site 96", "note": "Its trapped form is shallow in r²SCAN."}, {"member": "cell 6, site 112", "note": "Its trapped form is shallow in r²SCAN.", "r²SCAN": -0.42}, {"member": "cell 6, site 154", "note": "Its trapped form is shallow in r²SCAN.", "r²SCAN": -0.21}, {"member": "cell 6, site 158", "note": "Its trapped form is shallow in r²SCAN.", "r²SCAN": -0.72}, {"member": "cell 6, site 77", "note": "Its trapped form is shallow in r²SCAN.", "r²SCAN": -0.71}, {"member": "cell 7, site 115", "r²SCAN": -0.49}, {"member": "cell 7, site 121", "note": "Its trapped form is shallow in r²SCAN.", "r²SCAN": -0.32}, {"member": "cell 7, site 147", "r²SCAN": -0.84}, {"member": "cell 7, site 78", "note": "Its trapped form is shallow in r²SCAN.", "r²SCAN": -0.51}, {"member": "cell 8, site 105", "note": "Its trapped form is shallow in r²SCAN.", "r²SCAN": -1.76}, {"member": "cell 8, site 113", "r²SCAN": -0.78}, {"member": "cell 8, site 73", "note": "Its trapped form is shallow in r²SCAN.", "r²SCAN": -1.43}, {"member": "cell 8, site 97", "note": "Its trapped form is shallow in r²SCAN.", "r²SCAN": 0.53}]}, {"quantity": "the barrier of the lowest hop found at charge −1 (H moves among the metals), in eV"}, {"quantity": "the barrier of the lowest hop found at charge −1 (from H on metal to a hydroxyl), in eV"}, {"quantity": "the barrier of the lowest hop found at charge +1 (the proton moves to another O), in eV"}]}